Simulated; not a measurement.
{"formula": "W13Mo3", "space_group": "Amm2", "property": "relaxed structure and formation energy", "method": {"name": "r²SCAN", "program": "dft", "known_error": "On alloys and other crystals with few anions or none in our tests, it missed measured formation enthalpies by 0.05 eV per atom and volumes by 1.5% on average. Its competing phases and elements may have used any of our builds. Put on one zero, their energies agreed within 0.13 meV per atom in nine of ten, but about one magnetic run in fifty ended in another state."}, "notes": ["A learned potential took the relaxation's first steps, and DFT finished it. No distortion of lower symmetry was looked for, except any that an order of spins or orbitals brings, so the crystal may be unstable against one.", "The values with spin–orbit coupling rest on a further run, with no atom moved. All the others leave it out.", "The hull is built from a list of measured and predicted phases of these elements, in the same method. Most of those were relaxed by a learned potential and then loosely by DFT, which in a few left the potential's cell as it was.", "In our tests the cohesive energies of 22 transition metals missed by 0.4 eV per atom on average, and a compound carries its elements' errors in proportion.", "The states at the Fermi level are averaged over about 0.1 eV.", "A label such as W1 counts that element's sites, in the structure's order.", "The formation energy is relative to bcc W and bcc Mo.", "Our list of phases has no other structure of this formula, so none was compared."], "structure": {"cell": {"a": 6.332, "b": 8.953, "c": 8.953}, "sites": [["W", "2a", 0, 0, 0], ["W", "2a", 0, 0, 0.4991], ["W", "2b", 0.5, 0, 0.4993], ["W", "4c", 0.2501, 0, 0.7498], ["W", "4d", 0, 0.2497, 0.2496], ["W", "4e", 0.5, 0.2496, 0.2496], ["W", "8f", 0.2502, 0.2498, 0.9996], ["Mo", "2b", 0.5, 0, 0.9998], ["Mo", "4c", 0.2502, 0, 0.2495]], "relaxed_in": "r²SCAN", "before_relaxation": {"source": "a calculated one from the Alexandria database", "space_group": "Amm2", "cell": {"a": 6.362, "b": 8.998, "c": 8.999}, "sites": [["W", "2a", 0, 0, 0], ["W", "2a", 0, 0, 0.4995], ["W", "2b", 0.5, 0, 0.4996], ["W", "4c", 0.2501, 0, 0.7499], ["W", "4d", 0, 0.2498, 0.2497], ["W", "4e", 0.5, 0.2497, 0.2497], ["W", "8f", 0.2501, 0.2499, 0.9998], ["Mo", "2b", 0.5, 0, 0.9998], ["Mo", "4c", 0.25, 0, 0.2498]]}}, "values": {"formation_energy_eV_per_atom": 0.0, "energy_above_hull_meV_per_atom": 3, "cohesive_energy_eV_per_atom": 7.53, "band_gap_eV": 0.0, "states_at_fermi_level_per_eV_per_atom": 0.38, "unenhanced_sommerfeld_coefficient_mJ_per_K2_per_mol_of_atoms": 0.9, "density_g_per_cm3": 17.52, "volume_Å3_per_atom": 15.86, "magnetic_order": "none", "formation_energy_with_spin_orbit_eV_per_atom": 0.003, "band_gap_with_spin_orbit_eV": 0.0, "states_at_fermi_level_with_spin_orbit_per_eV_per_atom": 0.39, "dimensions_of_bonding": 3, "is_polar": true, "nearest_neighbours_Å": {"Mo–Mo": 2.74, "W–Mo": 2.74}, "neighbours": {"W1 and W6": "4 Mo (2 at 2.74 and 2 at 3.16 to 3.17 Å) and 10 W (6 at 2.74 and 4 at 3.16 to 3.17 Å)", "W2, W3 and W5": "2 Mo at 2.74 Å and 12 W (6 at 2.74 to 2.75 and 6 at 3.16 to 3.17 Å)", "W4": "1 Mo at 2.74 Å and 13 W (7 at 2.74 to 2.75 and 6 at 3.16 to 3.17 Å)", "W7": "3 Mo (1 at 2.74, 1 at 3.16 and 1 at 3.17 Å) and 11 W (7 at 2.74, 2 at 3.16 and 2 at 3.17 Å)", "Mo1": "2 Mo at 2.74 Å and 12 W (6 at 2.74, 2 at 3.16 and 4 at 3.17 Å)", "Mo2": "11 W (7 at 2.74, 2 at 3.16 and 2 at 3.17 Å) and 3 Mo (1 at 2.74, 1 at 3.16 and 1 at 3.17 Å)"}, "lowest_mixture_of_other_formulas": [{"formula": "W7Mo", "space_group": "R-3m", "share_of_atoms": 0.833, "formation_energy_eV_per_atom": -0.003, "structure_is_from": "Alexandria"}, {"formula": "WMo", "space_group": "Pm-3m", "share_of_atoms": 0.167, "formation_energy_eV_per_atom": -0.008, "structure_is_from": "OQMD"}], "energy_above_that_mixture_meV_per_atom": 3}, "notes_on_the_results": {"notes": ["The relaxed crystal is itself among the listed phases, one from Alexandria.", "No lower state came from starting with parallel or opposed spins."]}, "run_times": {"relaxation_and_ground_state": ["The learned potential PET-MAD, first guess at the structure, which DFT may not use (16 atoms): 10 s on 4 vCPUs (Intel Xeon).", "r²SCAN single point, 11 runs: from 17 s (16 atoms, 128 k-points, light settings) to 2.3 min (32 atoms, 64 k-points, spin-polarised, light settings) on 4 vCPUs, summing to 12 min.", "r²SCAN relaxation, 2 runs (16 atoms): 37 s (144 k-points, 5 steps) and 98 s (360 k-points, 4 steps) on 4 vCPUs (Intel Xeon 6975P-C).", "r²SCAN single point with band energies (16 atoms, 200 k-points, bands at 154 k-points): 1.9 min on 4 vCPUs (Intel Xeon 6975P-C).", "r²SCAN single point with density of states (16 atoms, 108 k-points, 864-point k-mesh for the density of states): 80 s on 4 vCPUs (Intel Xeon 6975P-C).", "r²SCAN+SOC single point with density of states (16 atoms, 108 k-points, 864-point k-mesh for the density of states): 6 s on one H100 GPU.", "Together these used 70 vCPU-minutes and 6 s of an H100."]}}